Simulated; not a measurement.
{"formula": "NpAgSb2", "space_group": "P4/nmm", "property": "orbital make-up of the electronic states", "method": {"name": "r²SCAN, with Löwdin's projections of the states", "program": "our DFT code", "known_error": "In our tests on 61 crystals, our DFT code and VASP agreed within 0.05 eV on a centre and 1 point on a share nine times in ten, but another choice of orbitals often changes a share by 10 to 60% of itself, and typically moves a centre by 0.1 eV, or by 0.3 for an early metal's d and 0.7 for a metal's p."}, "notes": ["Our DFT code projects the states on free atoms' orbitals, made orthogonal by Löwdin's method, and our own script averages over energy, so counts and shares are approximate.", "A shell's centre is the mean energy of the middle 80% of its filled states, over all its element's atoms, and its marks are the means around their 10% and 90% points. Its count includes its share of the bonds, so a formally empty shell has one too.", "Energies are from the Fermi level, and states are counted down to −12 eV, or −17 for Np 6d, Sb 5s and Sb 5p. A shell may have gaps between its marks, so its centre is a mean and needn't be a level. Weight in a distant band can pull a mark far out, and the centre too.", "In reality the 5f states of Np are much changed by spin–orbit coupling and by correlation, which are left out, so their figures are only a rough guide.", "Densities of states are of both spins, and are converged to about 5%, except beside narrow peaks and in dips. Those at the Fermi level are averaged over about 0.1 eV, so beside a steep edge they take in its tail.", "The rest of the states lies in shells that aren't named, such as most elements' outer s, or in no orbital, as between the atoms. Most metals' empty p shells aren't projected on, so their neighbours' counts and shares take in part of that weight.", "The d shell of Np is wide enough to take in part of the neighbours' states, so its weight in the filled states and at the Fermi level can be too high.", "These states are calculated without spin–orbit coupling, which would split Sb 5p.", "The remaining notes are on the crystal's structure and ground state.", "A partly filled 5f shell has several states in r²SCAN, and a calculation can end in one that is up to 0.1 eV per atom above the lowest, with another gap and another ranking of the magnetic orders. In our tests, r²SCAN's volumes for metals with moments on uranium, plutonium or americium ran from 6% too small to 15% too large.", "The ground state's moments on neptunium are the spins alone, without the orbital moments that spin–orbit coupling brings. The real moments on neptunium, and their order, may be quite different, and in many such metals they vanish.", "DFT can miss strong correlation in the 5f bands of neptunium, so the real states at the Fermi level may be quite different.", "r²SCAN can give a metal moments that are too large, or that the real one lacks, and can choose the wrong order."], "caution": "The crystal's structure or ground state is in some doubt; see the notes after the results.", "structure": {"origin_choice": 2, "cell": {"a": 4.346, "c": 10.728}, "sites": [["Np", "2c", 0.25, 0.25, 0.2655], ["Ag", "2a", 0.75, 0.25, 0], ["Sb", "2b", 0.75, 0.25, 0.5], ["Sb", "2c", 0.25, 0.25, 0.8226]], "relaxed_in": "r²SCAN", "starting_structure": "a calculated one from the Open Quantum Materials Database"}, "values": {"filled_shells": {"Np 6d": {"electrons_per_atom": 2.4, "centre_eV": null, "lower_mark_eV": null, "upper_mark_eV": -0.8}, "Np 5f": {"electrons_per_atom": 4.2, "centre_eV": -0.87, "lower_mark_eV": -1.5, "upper_mark_eV": -0.5}, "Ag 4d": {"electrons_per_atom": 9.8, "centre_eV": -4.92, "lower_mark_eV": -5.7, "upper_mark_eV": -3.6}, "Sb 5s": {"electrons_per_atom": 1.6, "centre_eV": -9.33, "lower_mark_eV": -10.9, "upper_mark_eV": -5.0}, "Sb 5p": {"electrons_per_atom": 3.5, "centre_eV": -2.73, "lower_mark_eV": -5.8, "upper_mark_eV": -0.8}}, "states_at_the_fermi_level_per_eV_per_atom": 0.17, "mean_states_per_eV_per_atom_in_ranges_from_the_fermi_level": {"−1.5 to 0 eV": 1.09, "−0.3 to 0 eV": 0.26, "0 to 0.3 eV": 0.21, "0 to 1.5 eV": 0.64}, "shares_at_the_fermi_level_percent": {"Sb 5p": 42, "Np 5f": 30, "Np 6d": 17, "Sb 5s": 4, "Ag 4d": 2, "the rest": 4}, "states_at_the_fermi_level_per_eV_per_atom_of_its_element": {"Np 6d": 0.12, "Np 5f": 0.2, "Ag 4d": 0.016, "Sb 5s": 0.015, "Sb 5p": 0.14}}, "ground_state": {"method": "r²SCAN", "program": "our DFT code", "energy_above_hull_meV_per_atom": 0, "magnetic_order": "antiferromagnetic", "kind_of_order_is_decided_in_this_method": false}, "notes_on_the_results": {"notes": ["Part of Np 6d lies far down, among the s bands, which pull its lower mark down to −9.0 eV, and can pull its centre too, which comes out at −3.01 eV, so neither is given as a value.", "Within 1.5 eV of the Fermi level the density of states, per eV and atom and averaged over about 0.1 eV, is highest (2.55) at −0.85 eV. It stays above half of that from −1.03 to −0.63 eV. Within 1.5 eV of the Fermi level it is lowest (0.17) at the Fermi level.", "The remaining notes are on the crystal's structure and ground state.", "The magnetic order is undecided, since the lowest states are too close to rank with confidence.", "A distortion to a lower symmetry shifts atoms by up to 0.03 Å, which is averaged out in the structure that is given."]}, "run_times": {"this_property": ["Our DFT code, r²SCAN single point with density of states (16 atoms, 128 k-points, 720-point k-mesh for the density of states, spin-polarised): 4.2 min on 16 vCPUs (AMD EPYC)."]}}